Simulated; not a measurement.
{"formula": "RuPSe", "space_group": "P2_1/c", "property": "lattice thermal conductivity", "of": {"temperature_K": 300}, "method": {"name": "the phonons' Boltzmann equation with three-phonon, four-phonon and isotope scattering, and wave-like tunnelling between branches, on forces from r²SCAN", "program": "The DFT code, phono3py 4.13 and FourPhonon 1.3, with our own scripts for the force constants", "known_error": "In our test of r²SCAN near 300 K on 44 crystals that are bonded in three dimensions, it lay typically 13% above single crystals' measured values and 50% above polycrystals', and one in ten was off by a factor of 2."}, "notes": ["The crystal is taken as perfectly ordered, and any mixing of its elements on one kind of site, as in a solid solution, would usually lower the conductivity, and greatly if their masses differ widely.", "The conductivity is a mean over directions, for the perfect lattice as it is at 0 K, whether or not that survives to this temperature.", "The force constants were fitted to the forces in 118 randomly displaced supercells, with Born charges found by perturbation theory with r²SCAN.", "The strongest bonds set the cubic forces' share, which says little of a loosely held atom.", "The carriers' medians are weighted by the heat that each mode carries, and that of the free path needn't be the product of the other two. These medians follow whichever modes still carry the heat, so more scattering can raise them.", "Branches are counted from the lowest at each wavevector.", "The phonons' mesh has 729 wavevectors, and a listed mode's share of the heat is that of all its equivalent wavevectors together. The modes nearest Γ also stand for the longer waves that the mesh misses, so their shares, and those of the lowest frequencies, depend on the mesh.", "The grains' walls are taken to scatter every phonon. The values by axis within one grain have the bulk crystal's tunnelling.", "Wavevectors q are in the reciprocal axes of the conventional cell."], "caution": "The crystal's structure or ground state is in some doubt; see the notes after the results.", "structure": {"cell": {"a": 5.937, "b": 5.948, "c": 6.016, "beta": 112.01}, "sites": [["Ru", "4e", 0.2355, 0.0098, 0.2102], ["P", "4e", 0.3553, 0.1282, 0.6203], ["Se", "4e", 0.1657, 0.6234, 0.308]], "relaxed_in": "r²SCAN", "starting_structure": "a calculated one from the Materials Project"}, "values": {"conductivity_W_per_m_K": 28, "conductivity_by_axis_W_per_m_K": {"a": 27, "b": 27, "c": 30}, "principal_conductivities_W_per_m_K": [26, 27, 30], "isotopically_pure_conductivity_W_per_m_K": 30, "conductivity_in_100_nm_grains_W_per_m_K": 13, "conductivity_by_axis_within_one_100_nm_grain_W_per_m_K": {"a": 13, "b": 14, "c": 14}, "frequency_below_which_heat_is_carried_in_100_nm_grains_cm-1": {"50%": 115, "90%": 199}, "percent_of_heat_by_the_lowest_three_branches_in_100_nm_grains": 66, "lattice_thermal_diffusivity_mm2_per_s": 12, "isochoric_heat_capacity_MJ_per_m3_K": 2.22, "heat_carriers": {"median_free_path_nm": 100, "median_speed_km_per_s": 3.6, "median_lifetime_ps": 26, "percent_of_heat_capacity_that_carries_half_the_heat": 1.9}, "frequency_below_which_heat_is_carried_cm-1": {"50%": 92, "90%": 163}, "percent_of_heat_by_frequency_cm-1": {"0 to 25": 6, "25 to 50": 16, "50 to 75": 15, "75 to 100": 21, "100 to 125": 17, "125 to 150": 11, "150 to 175": 5, "175 to 200": 3, "200 to 225": 2, "over 225": 3}, "percent_of_heat_by_branch": {"1": 31, "2": 24, "3": 25, "4": 5, "5": 3, "6": 2, "7 to 36": 10}, "modes_that_carry_the_most_heat": [{"branch": 3, "at": "q = (1/9, 0, −1/9)", "equivalent_wavevectors": 2, "frequency_cm-1": 48, "speed_km_per_s": 6.3, "lifetime_ps": 130, "percent_of_heat": 2.0}, {"branch": 1, "at": "q = (0, 1/9, 0)", "equivalent_wavevectors": 2, "frequency_cm-1": 21, "speed_km_per_s": 3.5, "lifetime_ps": 430, "percent_of_heat": 1.9}, {"branch": 2, "at": "q = (1/9, 0, 0)", "equivalent_wavevectors": 2, "frequency_cm-1": 24, "speed_km_per_s": 3.8, "lifetime_ps": 300, "percent_of_heat": 1.7}, {"branch": 1, "at": "q = (0, 0, 1/9)", "equivalent_wavevectors": 2, "frequency_cm-1": 24, "speed_km_per_s": 3.8, "lifetime_ps": 270, "percent_of_heat": 1.5}, {"branch": 2, "at": "q = (0, 0, 1/9)", "equivalent_wavevectors": 2, "frequency_cm-1": 25, "speed_km_per_s": 3.9, "lifetime_ps": 230, "percent_of_heat": 1.3}, {"branch": 3, "at": "q = (0, 0, 1/9)", "equivalent_wavevectors": 2, "frequency_cm-1": 46, "speed_km_per_s": 6.8, "lifetime_ps": 74, "percent_of_heat": 1.3}, {"branch": 3, "at": "q = (0, 1/9, 1/9)", "equivalent_wavevectors": 4, "frequency_cm-1": 60, "speed_km_per_s": 6.5, "lifetime_ps": 45, "percent_of_heat": 1.2}, {"branch": 3, "at": "q = (1/9, 1/9, 0)", "equivalent_wavevectors": 4, "frequency_cm-1": 59, "speed_km_per_s": 6.3, "lifetime_ps": 44, "percent_of_heat": 1.1}], "heat_capacity_weighted_anharmonic_linewidth_percent_of_frequency": 0.23, "cubic_forces_at_classical_thermal_displacements_percent_of_harmonic": 11, "four_phonon_percent_of_heat_carrying_phonons_scattering": 2, "tunnelling_percent_of_conductivity": 0}, "ground_state": {"method": "r²SCAN", "program": "dft", "energy_above_hull_meV_per_atom": 157, "magnetic_order": "none"}, "notes_on_the_results": {"notes": ["The direction of the lowest principal value lies 12° from the normal to b and c.", "The conductivity would be 2% higher without four-phonon scattering, and unchanged in the relaxation-time approximation.", "Our own correction for the longest sound waves, which phono3py's mesh samples poorly, gives 10% of the conductivity.", "By the fitted force constants, the lowest optical mode at Γ is 135 cm⁻¹, moving the atoms mostly along a, with 59% of its kinetic energy on Se and 33% on Ru; and the lowest mode of the waves that double the cell, at q = (1/2, 0, 0), is 90 cm⁻¹, moving the atoms mostly along c, with 48% of its kinetic energy on Se, 42% on Ru and 10% on P.", "A separate calculation of its harmonic spectrum, by frozen waves, found no imaginary mode at its own wavevectors.", "The remaining notes are on the crystal's structure and ground state.", "The crystal lies 157 meV per atom above another structure of this formula, one from our own calculations in space group P2_1/c too but with its atoms arranged differently.", "In r²SCAN, a gap as narrow as this crystal's is often half the real one, or less."]}, "run_times": {"this_property": ["Drawing of randomly displaced supercells: 1 s on 4 vCPUs (AMD EPYC).", "r²SCAN single point, 122 runs: from 17 s (36 atoms, 24 k-points) to 83 s (60 atoms, 30 k-points) on 16 vCPUs (AMD EPYC), summing to 81 min.", "r²SCAN DFPT permittivity and Born charges with their ground state (12 atoms, 120 k-points, further k-points of its own for the field's response): 99 s on 16 vCPUs (AMD EPYC).", "phono3py and FourPhonon, phonon Boltzmann transport with three-phonon scattering and randomly sampled four-phonon processes, after a fit of force constants to given forces (12 atoms, 729 three-phonon q-points): 6.2 min on 16 vCPUs (AMD EPYC).", "Together these used 24 vCPU-hours."]}}